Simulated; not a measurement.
{"formula": "TiNi", "space_group": "Pm-3m", "property": "the elastic constants, and the bulk, shear and Young's moduli", "method": {"name": "small strains, starting from the crystal as relaxed in vdW-DF2", "program": "VASP 6.6.1", "run_in": "vdW-DF2", "as_run": ["VASP strained the relaxed crystal, in vdW-DF2."], "in_general": "The cell is strained slightly along each independent direction, its atoms are relaxed, and the elastic constants are read from the stresses, in the ground state's own method and magnetic order. The moduli are Hill's means for a dense polycrystal at 0 K. They say how a perfect crystal gives at first, and nothing of when it yields or breaks. Our DFT code, VASP or ABINIT gives the forces and stresses, and our own scripts fit the constants to them. Outside our DFT code they also relax the atoms, and they correct VASP's stress for its cutoff."}, "notes": ["VASP strained the relaxed crystal, in vdW-DF2."], "caution": "Some of these results are doubtful; see the notes after them.", "structure": {"cell": {"a": 3.066}, "sites": [["Ti", "1a", 0, 0, 0], ["Ni", "1b", 0.5, 0.5, 0.5]], "relaxed_in": "vdW-DF2", "starting_structure": "a calculated one from the Materials Project"}, "values": {"bulk_modulus_in_GPa": 141, "shear_modulus_in_GPa": 22, "Young's_modulus_in_GPa": 63}, "notes_on_the_results": {"notes": ["Elastic constants in GPa (atoms relaxed under strains of about 2%): C₁₁ = 154, C₁₂ = 134, C₄₄ = 37.3.", "A polycrystal, by Hill's mean: bulk modulus 141 GPa, shear modulus 22.1 GPa, Young's modulus 63.0 GPa, Poisson's ratio 0.43. The crystal is so anisotropic that the mean is only a rough guide, since Reuss's and Voigt's bounds put the shear modulus between 17.8 and 26.4 GPa."]}, "run_times": {"this_calculation": ["The learned potential PET-OMat, finite-difference Hessian to precondition DFT's relaxation, 2 runs (2 atoms): 1 s each on 4 vCPUs (AMD EPYC).", "VASP, vdW-DF2 relaxation in a fixed cell for the elastic constants, 2 runs (2 atoms, 27×27×27 k-mesh, 1 step): 4.5 to 4.8 min each on 16 vCPUs (AMD EPYC).", "Together these used 2.5 vCPU-hours."]}}